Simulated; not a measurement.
{"formula": "Zn2GeSiP4", "space_group": "I-4", "property": "point defect", "of": {"defect": "Ge on Zn's site", "site": ["Zn", "2a", 0, 0, 0]}, "method": {"name": "HSE06 supercell at one k-point, with the atoms held where r²SCAN left them after a search in PBEsol, and corrected for its size", "program": "VASP 6.6.1, with our DFT code for the band gap and the permittivities, and pydefect 0.10.1 for the correction"}, "notes": ["Charges from +2 to 0 were calculated, in a supercell of 48 atoms whose images lie 10.1 Å apart. There, at one mean-value k-point, away from Γ, VASP relaxed eleven defect structures with PBEsol, and then, with r²SCAN, the best at each charge that the defect held. A relaxation stops, often at its first step in the second functional, once it is predicted to gain under 4 meV more in the first or 8 meV in the second, and that gain is counted. One that runs out of steps may have up to 50 meV left. The size correction (after Kumagai and Oba) uses a static permittivity of 11.7 to 11.9 by axis. Of two sites it is on the one that is lowest at a charge of +2, by 0.05 eV in PBEsol. Its other charges were started only there, and on another site its levels may differ.", "Only the nearest neighbours are listed, so longer bonds may be left out.", "The remaining notes are on the crystal's structure and ground state.", "The gap in r²SCAN is typically 20 to 30% too narrow, by our tests."], "caution": "Some of these results are doubtful; see the notes after them.", "structure": {"cell": {"a": 5.413, "c": 10.595}, "sites": [["Zn", "2a", 0, 0, 0], ["Zn", "2c", 0, 0.5, 0.25], ["Ge", "2b", 0, 0, 0.5], ["Si", "2d", 0, 0.5, 0.75], ["P", "8g", 0.2395, 0.2563, 0.6277]], "relaxed_in": "r²SCAN", "starting_structure": "a calculated one from the Open Quantum Materials Database"}, "values": {"host_band_gap_eV": 1.89, "stable_charges": [2, 1, 0], "further_charges_may_be_stable": true, "transition_levels": [{"charges": "+2/+1", "above_valence_band_eV": 1.28, "below_conduction_band_eV": 0.61}, {"charges": "+1/0", "above_valence_band_eV": 1.52, "below_conduction_band_eV": 0.36}]}, "ground_state": {"method": "r²SCAN", "program": "our DFT code", "energy_above_hull_meV_per_atom": 0, "magnetic_order": "none"}, "notes_on_the_results": {"notes": ["VASP then ran HSE06 on four of the defect's structures and on the perfect cell, with the atoms held. Those are the states that were stable in r²SCAN or might become so, and the hybrid hasn't tested any other charge. The valence-band top is the perfect cell's highest level, moved by r²SCAN's step from its k-point to the true top, and the gap of 1.9 eV is HSE06's by our DFT code.", "As the Fermi level rises through the gap, the defect's charge goes from +2 to +1, then 0. (+2/+1) lies 1.28 eV above the valence-band top and 0.61 eV below the conduction-band bottom. (+1/0) lies 1.52 eV above the valence-band top and 0.36 eV below the conduction-band bottom. No negative state was found to be stable in the gap.", "Counting from the valence-band top, the study from r²SCAN's energies, in the same gap, has (+2/+1) at 1.19 eV; (+1/0) at 1.47 eV.", "At a charge of +2, it has 4 P at 2.36 Å, where Zn had 4 P at 2.36 Å. At a charge of +1, with one unpaired electron and 60% of the atoms' spin on one Ge and two P, it has 4 P at 2.42 Å, where Zn had 4 P at 2.36 Å. At a charge of 0, it has 4 P at 2.47 to 2.51 Å, where Zn had 4 P at 2.36 Å, and lies 0.3 Å off the site.", "No run was made at a negative charge, since the search stops where PBEsol shows no level of the defect's own for more electrons, so such a state isn't ruled out."], "on_the_method": {"known_error": "This sort of defect wasn't checked systematically, but donors' levels deeper than 0.1 eV were 0.3 eV from measured ones on average, and anion vacancies' 0.5 eV."}}, "run_times": {"this_property": ["Our DFT code, r²SCAN single point (8 atoms, 75 k-points): 7 s on 4 vCPUs (AMD EPYC).", "Our DFT code, HSE06 single point with band energies, 2 runs (8 atoms, 5×5×5 k-mesh): 62 s (bands at 1 k-point) and 91 s (bands at 3 k-points) on 16 vCPUs (AMD EPYC).", "Our DFT code, r²SCAN single point with band energies (8 atoms, 128 k-points, bands at 4 k-points): 10 s on 4 vCPUs (AMD EPYC).", "Our DFT code, r²SCAN DFPT Γ-point phonons, permittivity and Born charges with their ground state (8 atoms, 5×5×5 k-mesh, further k-points of its own for the field's response): 27 s on 16 vCPUs (AMD EPYC).", "pydefect, finite-size charge corrections, 15 runs: 2 to 3 s each on 4 vCPUs, summing to 34 s.", "Its runs, timed or not, include those on the perfect crystal, and the semilocal search for the defect's structures."]}}